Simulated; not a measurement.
{"title": "Diffusion of K through Mo₃Si, by Mo vacancies", "series": ["Guests in Mo₃Si, on the Mo site", "K in silicides, on a metal's site"], "method": "Plane-wave PAW DFT in our DFT code, in a neutral periodic cell of the ideal crystal, of fixed size, at 0 K, with no zero-point energy or spin–orbit coupling. The learned potential PET-MAD-S 1.6 proposed starting structures, and gives none of the values. r²SCAN relaxed them with quicker settings: a 2×2×2 k-mesh, a smearing of 0.2 eV, coarser grids, larger cores for a host's late metals, and plane waves that fade out around 390 eV. r²SCAN's energies are single points at those structures, on a 5×5×5 mesh (interpolated from a coarser one) with that cutoff at 450 eV and a search for lower electronic and magnetic states, and are extrapolated from a smearing of 0.1 eV to none. PBEsol, RPBE and optB86b-vdW gave single points on the coarse mesh, with spin only where r²SCAN has moments and with those structures stretched to each one's own lattice, and take r²SCAN's correction for the mesh.", "search": "The potential found 9 forms and tried 78 paths between them. r²SCAN then made 9 relaxations, screened the saddles that could matter by single points, and made 4 climbing-image elastic bands, from bent starts. No saddle's vibrations were calculated. The search allows one vacancy, within 4.6 Å of the guest, and at most one host atom on a wrong site, so it leaves out clusters of vacancies. This is diffusion through the perfect lattice, while in a real film grain boundaries are often much faster.", "definitions": "The migration barrier is the highest saddle of the lowest path found on which the guest can travel without end, over the defect's lowest form. The pair has to travel as a whole, so the vacancy must also get round the guest, or leave it and come back. A binding energy is positive where the two attract. The activation energies are the highest saddle over the lone guest on its site, with and without the cost of making the vacancy, and hold at low temperature while few guests are paired. But where a vacancy costs less than the binding energy, most guests on these sites are paired in equilibrium, so the one with equilibrium vacancies counts from the pair, and equals the migration barrier. Clusters aren't allowed for. A guest that prefers another sort of site has to pay that difference too. A removed host atom goes to a reservoir at either of two limits. Each is where the host meets that pure element (body-centred cubic Mo; diamond-cubic Si) or, if that comes first, where the other element's vacancies cost nothing. Each method has its own limits, which are named as in r²SCAN. These are outer bounds, which ignore antisites, the host's other compounds and any that the guest would form. A relaxation volume is by how much the defect would swell a free crystal, and directions are on the conventional cell's three axes.", "known_errors": "Against measurements, the main method's activation energies with equilibrium vacancies, taken at a pure element's chemical potential or midway between the two and not at these records' narrower limits, were 51% off on average (2.25 eV, and at worst 101% too high, for Mo in MoSi₂) for 10 cases in TiC, ZrC, NbC, NiAl, MoSi₂, TiSi₂, CoSi₂ and TiN, and 9 were too high. That misses our mark for the values. The other functionals erred alike. The cell's size and the search's limits explain a part. The rest, which wasn't tested, is probably that real samples are off stoichiometry, and diffuse by clusters of defects or along boundaries. So diffusion in a real film may be many decades faster. The barrier wasn't checked apart from the other terms. In tests, a final mesh 1.6 times as dense moved 9 barriers by 0.01 eV on average (0.4% of their size, and 0.03 eV at most), and 21 vacancies' formation energies by 0.03 eV on average (1.4% of their size, and 0.13 eV at most). Cells of twice the size moved 14 barriers by 0.09 eV on average (3.0% of their size, and 0.39 eV at most), and 12 vacancies' formation energies by 0.07 eV on average (2.3% of their size, and 0.29 eV at most). VASP in our DFT code's place moved 7 barriers by 0.01 eV on average (0.3% of their size, and 0.02 eV at most), and 4 vacancies' formation energies by 0.01 eV on average (0.3% of their size, and 0.02 eV at most). The search can miss a lower path or form. Of 53 routes that a test searched again, twice as hard and with other potentials, 4 ended with a saddle or a resting form over 0.1 eV lower, and 2 with one that much higher, by up to 23% of the barrier. Binding energies are less sure in proportion. The denser mesh moved 7 of them by 0.03 eV on average (9% of their size, and 0.06 eV at most), and the larger cells moved 10 by 0.04 eV (10%, and 0.14 eV at most).", "host": {"name": "Mo₃Si", "structure": "Cr₃Si type (A15)", "space_group": "Pm-3n (223)", "r²SCAN lattice constants, Å": [4.884, 4.884, 4.884], "r²SCAN bulk modulus, GPa": 264, "supercell": "128 sites, at least 13.81 Å from their images", "formation energy, eV per atom": {"r²SCAN": -0.33, "PBEsol": -0.37, "RPBE": -0.31, "optB86b-vdW": -0.31}, "r²SCAN mean Bader charges, e": {"Mo": 0.21, "Si": -0.62}, "r²SCAN chemical potentials, in eV from the pure elements'": {"Mo-rich": {"Mo": 0.0, "Si": -1.32}, "Si-rich": {"Mo": -0.44, "Si": 0.0}}}, "values": {"migration barrier, eV": {"r²SCAN": 4.33, "PBEsol": 4.22, "RPBE": 4.08, "optB86b-vdW": 4.08}, "vacancy's formation energy, eV": {"against pure Mo": {"r²SCAN": 2.22, "PBEsol": 2.33, "RPBE": 2.03, "optB86b-vdW": 2.16}, "Mo-rich": {"r²SCAN": 2.22, "PBEsol": 2.33, "RPBE": 2.03, "optB86b-vdW": 2.16}, "Si-rich": {"r²SCAN": 1.78, "PBEsol": 1.83, "RPBE": 1.62, "optB86b-vdW": 1.75}}, "activation energy with equilibrium vacancies, eV": {"Mo-rich": {"r²SCAN": 4.33, "PBEsol": 4.42, "RPBE": 4.08, "optB86b-vdW": 4.09}, "Si-rich": {"r²SCAN": 4.33, "PBEsol": 4.22, "RPBE": 4.08, "optB86b-vdW": 4.08}}, "binding energy of the lowest pair, eV": {"r²SCAN": 2.37, "PBEsol": 2.13, "RPBE": 2.33, "optB86b-vdW": 2.15}, "activation energy at a fixed concentration of vacancies, eV": {"r²SCAN": 1.96, "PBEsol": 2.1, "RPBE": 1.75, "optB86b-vdW": 1.93}, "r²SCAN binding energy of a pair 4.57 Å apart, partly with the quicker settings, eV": 0.0, "the path's highest hop that moves the guest": {"in which": "an atom of Mo moves 3.32 Å and the guest moves 1.14 Å", "its top over the lowest pair, eV": {"r²SCAN": 4.33, "PBEsol": 4.22, "RPBE": 4.08, "optB86b-vdW": 4.08}}, "directions": "That barrier is for travel along [0 1 0] or any equivalent. A vacancy that goes further than 4.6 Å from the guest wasn't tried, and might open more directions at that barrier.", "migration barrier in all three dimensions (an upper bound), eV": {"r²SCAN": 4.87, "PBEsol": 4.65, "RPBE": 4.58, "optB86b-vdW": 4.53}, "agreement": "r²SCAN, PBEsol, RPBE and optB86b-vdW put the migration barrier from 4.08 to 4.33 eV, a spread of 6% of r²SCAN's value."}, "rates": {"about": "Each is log₁₀ of a rate in s⁻¹, as ν exp(−E/kT) with that functional's energy. ν is 4.3 THz, the frequency in a sine-shaped well of the limiting hop's r²SCAN height, length and mass. That leaves out the entropy and the number of equivalent hops, which can add two or more decades, and an error of 0.1 eV is 0.75 decades at 400 °C.", "one pair's passages over the highest saddle": {"100 °C": {"r²SCAN": -45.8, "PBEsol": -44.4, "RPBE": -42.4, "optB86b-vdW": -42.5}, "400 °C": {"r²SCAN": -19.7, "PBEsol": -19.0, "RPBE": -17.9, "optB86b-vdW": -17.9}, "800 °C": {"r²SCAN": -7.7, "PBEsol": -7.2, "RPBE": -6.5, "optB86b-vdW": -6.5}}}, "the lowest form, in r²SCAN": {"form": "The guest lies off the sites, 1.22 Å from the nearest. Empty sites: Mo (1.2 Å from the guest), Mo (1.2 Å from the guest).", "guest's nearest atoms' distances, Å": {"Si": [2.72, 2.72, 3.39, 3.39, 3.39, 3.4], "Mo": [2.93, 2.93, 2.94, 2.94, 3.47, 3.48]}, "guest's Bader charge, e": 0.56, "guest's Bader volume, Å³": 14.2, "guest's moment, μB": 0.0, "relaxation volume, Å³": 4.2, "atoms around the guest (x y z from it, Å)": "Si -0.01 0.00 -2.72; Si -0.01 0.00 2.72; Mo -0.01 -2.66 -1.23; Mo -0.01 -2.66 1.23; Mo -0.01 2.67 -1.23; Mo -0.01 2.67 1.23; Si 2.38 -2.41 0.00; Si 2.38 2.42 0.00; Si -2.39 -2.41 0.00; Si -2.39 2.42 0.00; Mo 3.47 0.00 0.00; Mo -3.48 0.00 0.00"}, "the highest saddle, in r²SCAN": {"on a hop in which": "an atom of Mo moves 3.32 Å and the guest moves 1.14 Å", "guest's nearest atoms' distances, Å": {"Mo": [2.41, 2.73, 2.99, 2.99, 3.06], "Si": [2.77, 2.86, 2.92, 3.0]}, "guest's Bader charge, e": 0.45, "guest's Bader volume, Å³": 12.9, "guest's moment, μB": 0.0, "relaxation volume, Å³": 7.7, "atoms around the guest (x y z from it, Å)": "Mo 1.94 0.85 1.16; Mo -2.73 0.06 0.05; Si 0.87 -2.63 0.00; Si 0.81 2.74 -0.08; Si -1.59 0.04 -2.45; Mo 0.86 -1.19 -2.61; Mo 0.86 1.26 -2.58; Si -1.59 0.04 2.54; Mo 0.90 -1.02 2.74; Mo -1.58 -2.44 -1.20; Mo -1.58 -2.42 1.27; Mo -1.61 2.53 -1.21; Mo -1.62 2.53 1.25"}, "path": {"about": "Energies here are r²SCAN's with the quicker settings, over form A, which is the lowest with the final ones. These hops can be repeated without end, and each round advances the guest by 2.44 Å along [0 1 0] on average.", "forms": {"A": {"energy, eV": 0.0, "form": "The guest lies off the sites, 1.22 Å from the nearest. Empty sites: Mo (1.2 Å from the guest), Mo (1.2 Å from the guest)."}, "B": {"energy, eV": 1.92, "form": "The guest is on a site of Mo, 0.42 Å from its centre. Empty site: Mo (2.6 Å from the guest)."}}, "hops": [{"from": "A", "to": "B", "in which": "an atom of Mo moves 3.32 Å and the guest moves 1.14 Å", "top, eV": 4.33}, {"from": "B", "to": "B", "in which": "the guest moves 2.15 Å", "top, eV": 2.28}, {"from": "B", "to": "A", "in which": "an atom of Mo moves 3.32 Å and the guest moves 1.14 Å", "top, eV": 4.33}]}, "run_times": ["r²SCAN relaxation of the perfect supercell, in our DFT code (128 atoms): 153 s on 16 vCPUs (Intel Xeon).", "r²SCAN single points at the full cutoff, on the fine mesh with a search for lower electronic states, and on the coarse mesh, in our DFT code, 6 runs (127 to 128 atoms): 44 to 59 s each on one H100.", "single points in PBEsol, RPBE, optB86b-vdW, in our DFT code, 4 runs (127 to 128 atoms): 12 to 27 s each on one H100.", "relaxations of a reference crystal or molecule in each functional, in our DFT code, 8 runs (1 to 8 atoms): 5 to 21 s each on 8 vCPUs (AMD EPYC).", "a search for forms and paths with the learned potential PET-MAD-S 1.6, which only proposes structures (127 atoms): 1,606 s on 8 vCPUs (Intel Xeon).", "a stretch of the search for the lowest path, which is many r²SCAN relaxations and elastic bands, in our DFT code (127 atoms): 123 s on one H100.", "a search for single sites' forms with the learned potential PET-MAD-S 1.6, which only proposes structures, 2 runs (127 to 128 atoms): 77 to 691 s each on 4 vCPUs (AMD EPYC, Intel Xeon).", "r²SCAN relaxations of one site, in our DFT code, 2 runs (127 to 128 atoms): 131 to 199 s each on 8 vCPUs (AMD EPYC, AMD EPYC 9755)."]}